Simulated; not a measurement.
{"formula": "Cu2In2Sn", "space_group": "C2/c", "property": "band gap", "method": {"name": "HSE06, without phonons or spin–orbit coupling", "program": "dft", "known_error": "In our tests HSE06 closed several narrow gaps, of up to 0.3 eV, and an optical one of 0.75 eV. A zero can also be false where the real crystal has a lower symmetry."}, "notes": ["The remaining notes are on the crystal's structure and ground state.", "r²SCAN puts grey tin, the reference for Sn, about 0.1 eV per atom too far below white tin, the metal (against the real difference in Mehl et al., arXiv:2010.07168). So a metal's formation energy can be about 0.1 eV too high for each Sn atom, as our fit to measured intermetallics also finds, with a wide scatter. That changes its energy above the hull only where elemental Sn is a competing phase."], "structure": {"cell": {"a": 11.45, "b": 6.185, "c": 6.646, "beta": 121.02}, "sites": [["Cu", "8f", 0.0555, 0.1842, 0.4723], ["In", "8f", 0.2106, 0.1173, 0.2656], ["Sn", "4e", 0, 0.579, 0.25]], "relaxed_in": "r²SCAN", "starting_structure": "a calculated one from the Alexandria database"}, "values": {"band_gap_eV": 0.0, "band_gap_with_spin_orbit_eV": null}, "ground_state": {"method": "r²SCAN", "program": "dft", "energy_above_hull_meV_per_atom": 98, "band_gap_eV": 0.0, "band_gap_with_spin_orbit_eV": 0.0, "magnetic_order": "none"}, "notes_on_the_results": {"notes": ["HSE06 with spin–orbit coupling wasn't run, since so plain a metal would have no gap with it either."]}, "run_times": {"this_property": ["HSE06 single point with band energies (10 atoms, 75 k-points, bands at 10 k-points): 61 s on 16 vCPUs (Intel Xeon)."]}}